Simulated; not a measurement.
{"material": "amorphous SiO₂/largely crystalline HfO₂ with an oxide layer of 50% B and 50% Mg", "family": "dipole layers between amorphous silica and largely crystalline hafnia", "design": {"dopant": "Mg", "codopant": "B", "share": 50}, "added_cations_1e14_per_cm2": {"B": 3.63, "Mg": 3.63}, "method": "Learned potentials made this structure. NEP89 quenched the two films, and PET-MAD relaxed them, and then, with every mass set to 25 u, melted the middle of the stack at 5000 K, held it at 3200 K for 4.5 ps, cooled it to 1400 K in 9 ps and then to 100 K, and relaxed it. r²SCAN at 500 eV (PAW, Γ point, dipole correction) then relaxed it for up to 12 steps, towards 0.12 eV/Å. Atoms tagged 0 stayed where the potentials put them, and those tagged 2 moved as one body. The undoped stacks' and crystalline oxides' values were calculated beforehand in the DFT code, with the same PAW files. A threshold shift is the vacuum step of a blank, which is the same stack with a layer of HfO₂, less this stack's.", "check_against_measurements": "This method missed its check: for six elements, differences between mean shifts were 0.32 V off, where 0.25 was allowed and predicting no change gives 0.44. That supports a large change's direction, and not its size. The other quantities are unchecked.", "limits": "There is no silicon channel, gate metal or fixed charge, and the layer was put at the interface by hand. The potentials have no explicit long-range electrostatics. PET-MAD's energies favour large dipoles more than r²SCAN's do, so it probably exaggerates differences between layers. The slab's free faces can set its gap. The melt's height is fixed by an assumed volume for each oxide, which the added thickness mostly repeats.", "note": "This is one small glass. Its step scatters from glass to glass by 0.6 to 1.2 V, depending on the layer, so only the mean of many is a prediction. A state's shares are as the DFT code divides it among the atoms, and another division would give other shares.", "zero_of_the_shifts": "The blank only adds HfO₂ to HfO₂, which should shift nothing, yet its vacuum step lies 0.26 ± 0.05 V from that of the stack with no layer, for an unknown cause. So the zero of these shifts is unsure by about that much, and those from the blank were mostly more negative than the measured ones. This layer's mean shift is negative from the blank and positive from the stack with no layer, so the calculation doesn't show which way it moves a threshold.", "threshold_shift_of_all_cells_V": {"mean": -0.23, "standard_error": 0.079, "cells": 127, "mean_from_the_stack_with_no_layer": 0.039}, "left_out_of_the_mean_because": "the gap was under 0.2 eV", "r2SCAN": {"vacuum_step_hafnia_less_silica_eV": -3.281, "slab_gap_eV": 0.039, "highest_filled_state_shares": {"O": 0.95, "Si": 0.05, "Hf": 0.0, "Mg": 0.0, "B": 0.0}, "lowest_empty_state_shares": {"O": 0.4, "Si": 0.0, "Hf": 0.6, "Mg": 0.0, "B": 0.0}, "threshold_shift_V": 2.507, "largest_force_left_eV_per_angstrom": 0.346, "dopants": {"B": {"effective_coordination_number": 2.97, "oxygen_bond_angstrom": 1.375, "share_of_its_oxygens_on_Si": 0.45, "share_of_its_oxygens_on_Hf": 0.27}, "Mg": {"effective_coordination_number": 4.24, "oxygen_bond_angstrom": 2.03, "share_of_its_oxygens_on_Si": 0.43, "share_of_its_oxygens_on_Hf": 0.57}}, "Si_O_Si_bridges": 42, "oxygens_on_one_Si": 12, "O_O_bonds": 0}, "structure_from_the_learned_potentials": {"cell_angstrom": [10.5, 10.5, 28.0], "elements": "O O O O O O Si O O O O Si O Si O O O O O O Si Si O O O Si O O Si Si O O Si O O O Si Si O O O Si O Si O Si O O O O O Si Si Si O O Si Si O Si O Si O Si O O O Si O O O Si O O O Hf O O O Hf Hf Hf O O O Hf Hf O O O O O O O O O O O Hf O O Hf O Hf O Hf O O Hf Hf O O Hf O O Hf Hf Hf O O O O O Hf Hf Hf O O O O O O Hf O O O Hf Hf O O Hf Hf O O O O Mg B B O O B O Mg Mg O B Mg O O O O", "tags": "100011010110110101000100011010111101001101001011100110001101101100100010121122221211212212122221111112212112212121122112222121111212211211122212111111111111111111", "positions_angstrom": [[10.162, 4.445, 12.121], [0.661, 9.747, 7.983], [6.392, 0.08, 5.718], [7.056, 6.276, 7.608], [9.382, 1.699, 11.599], [6.584, 4.323, 9.399], [3.548, 4.322, 8.23], [0.975, 1.028, 13.028], [1.014, 5.761, 5.36], [2.049, 8.749, 10.204], [4.329, 7.929, 14.181], [2.032, 4.522, 5.659], [4.238, 6.407, 12.02], [7.419, 9.869, 12.674], [0.21, 8.219, 5.865], [8.553, 1.831, 9.194], [8.786, 9.761, 6.708], [3.648, 5.366, 9.48], [6.623, 9.384, 8.132], [3.448, 2.837, 8.877], [7.683, 5.137, 8.539], [3.41, 6.854, 13.375], [4.848, 4.446, 7.261], [6.923, 8.059, 5.783], [3.56, 4.6, 5.007], [10.322, 6.008, 9.304], [4.858, 3.99, 11.376], [0.083, 6.417, 7.771], [1.654, 10.014, 9.252], [8.781, 2.547, 7.732], [6.011, 10.162, 13.447], [2.27, 4.897, 11.667], [1.125, 8.07, 11.38], [2.063, 7.63, 12.743], [0.452, 0.403, 5.605], [1.323, 2.654, 11.15], [10.4, 6.648, 6.161], [6.131, 1.59, 6.285], [0.533, 4.575, 9.611], [8.84, 6.242, 13.35], [1.228, 3.154, 5.21], [0.92, 4.188, 11.13], [7.602, 1.926, 6.845], [0.953, 1.858, 6.171], [0.379, 6.903, 10.535], [5.069, 4.354, 5.654], [8.73, 5.855, 9.555], [6.418, 2.76, 14.921], [6.811, 2.293, 11.113], [2.431, 1.623, 6.78], [10.278, 2.245, 7.225], [0.448, 1.36, 11.498], [8.085, 1.385, 10.676], [3.51, 1.493, 7.973], [5.62, 2.829, 5.334], [5.017, 1.381, 7.439], [8.999, 9.702, 14.943], [6.403, 3.839, 10.927], [8.871, 6.285, 5.675], [3.766, 5.169, 11.089], [0.761, 0.422, 10.25], [7.275, 6.494, 6.016], [7.417, 4.745, 11.795], [8.716, 4.768, 12.739], [2.263, 4.556, 7.271], [8.531, 4.134, 7.6], [7.583, 10.397, 11.158], [10.399, 9.663, 6.538], [6.222, 5.468, 5.261], [3.064, 0.186, 8.782], [2.174, 1.135, 17.374], [7.186, 9.444, 6.597], [5.648, 7.511, 16.79], [4.031, 10.262, 22.981], [7.635, 9.773, 15.861], [9.42, 7.995, 18.861], [9.267, 2.616, 20.979], [7.527, 7.822, 22.935], [7.533, 10.265, 22.983], [5.778, 3.863, 22.563], [5.748, 3.247, 19.018], [7.53, 1.205, 21.458], [8.612, 0.014, 13.608], [8.927, 9.781, 18.216], [4.028, 2.569, 22.93], [0.33, 0.293, 17.505], [4.033, 6.45, 21.457], [9.28, 0.086, 21.169], [2.242, 6.617, 17.318], [4.028, 5.013, 22.989], [3.762, 9.1, 18.5], [2.273, 2.609, 20.978], [0.533, 5.009, 22.993], [9.275, 7.863, 20.977], [5.782, 0.086, 21.166], [4.504, 3.713, 16.02], [10.447, 10.132, 15.551], [2.823, 10.407, 13.82], [2.274, 2.628, 18.78], [9.255, 1.616, 17.255], [0.64, 3.941, 19.106], [5.783, 9.114, 22.555], [5.776, 2.613, 20.975], [3.866, 5.306, 17.318], [7.528, 5.014, 22.993], [9.308, 2.887, 18.87], [7.511, 1.617, 19.31], [0.523, 2.567, 22.933], [9.277, 3.864, 22.567], [5.59, 8.021, 18.732], [5.782, 5.334, 21.173], [4.096, 1.589, 19.28], [7.53, 6.453, 21.463], [4.052, 6.653, 19.253], [4.814, 10.462, 15.894], [2.284, 9.111, 22.556], [0.534, 6.447, 21.46], [7.462, 0.521, 17.572], [3.016, 2.218, 13.848], [2.289, 7.858, 20.971], [7.523, 2.571, 22.936], [4.037, 7.82, 22.929], [9.281, 5.337, 21.181], [2.332, 7.872, 18.891], [4.03, 1.2, 21.455], [0.572, 5.334, 17.672], [0.522, 6.638, 19.35], [0.778, 9.058, 18.417], [0.448, 1.415, 19.3], [0.538, 7.818, 22.927], [7.673, 4.137, 19.096], [2.282, 5.331, 21.17], [9.281, 9.116, 22.561], [2.08, 4.1, 16.894], [3.781, 4.029, 18.865], [0.531, 10.258, 22.986], [5.661, 8.873, 15.217], [7.756, 5.469, 17.487], [5.782, 5.052, 17.939], [2.278, 0.083, 21.167], [0.529, 1.199, 21.46], [2.279, 3.863, 22.563], [6.122, 9.887, 18.387], [5.783, 7.862, 20.971], [7.57, 8.224, 12.876], [9.404, 4.253, 17.282], [1.126, 9.435, 13.722], [2.274, 1.114, 13.549], [5.623, 2.957, 16.042], [8.376, 3.675, 13.902], [7.518, 7.062, 19.089], [7.386, 3.791, 14.818], [0.107, 9.007, 12.152], [4.112, 0.32, 17.717], [4.561, 0.847, 14.096], [3.067, 5.687, 14.437], [8.578, 7.538, 13.526], [2.861, 3.846, 14.845], [6.011, 2.254, 17.196], [9.442, 6.755, 17.3], [7.27, 4.847, 15.661], [9.254, 8.136, 14.568]]}, "structure_after_r2SCAN": {"cell_angstrom": [10.5, 10.5, 28.0], "elements": "O O O O O O Si O O O O Si O Si O O O O O O Si Si O O O Si O O Si Si O O Si O O O Si Si O O O Si O Si O Si O O O O O Si Si Si O O Si Si O Si O Si O Si O O O Si O O O Si O O O Hf O O O Hf Hf Hf O O O Hf Hf O O O O O O O O O O O Hf O O Hf O Hf O Hf O O Hf Hf O O Hf O O Hf Hf Hf O O O O O Hf Hf Hf O O O O O O Hf O O O Hf Hf O O Hf Hf O O O O Mg B B O O B O Mg Mg O B Mg O O O O", "tags": "100011010110110101000100011010111101001101001011100110001101101100100010121122221211212212122221111112212112212121122112222121111212211211122212111111111111111111", "positions_angstrom": [[10.275, 4.511, 12.156], [0.661, 9.747, 7.983], [6.392, 0.08, 5.718], [7.056, 6.276, 7.608], [9.338, 1.804, 11.536], [6.581, 4.411, 9.47], [3.548, 4.322, 8.23], [0.755, 0.831, 12.923], [1.014, 5.761, 5.36], [2.006, 8.799, 10.208], [4.268, 8.042, 14.183], [2.032, 4.522, 5.659], [4.126, 6.58, 11.961], [7.296, 10.002, 12.492], [0.21, 8.219, 5.865], [8.512, 1.937, 9.199], [8.786, 9.761, 6.708], [3.616, 5.355, 9.51], [6.623, 9.384, 8.132], [3.448, 2.837, 8.877], [7.683, 5.137, 8.539], [3.343, 7.049, 13.31], [4.848, 4.446, 7.261], [6.923, 8.059, 5.783], [3.56, 4.6, 5.007], [10.36, 5.911, 9.262], [4.959, 4.195, 11.524], [0.083, 6.417, 7.771], [1.643, 10.043, 9.217], [8.781, 2.547, 7.732], [5.845, 10.201, 13.208], [2.36, 4.782, 11.789], [1.043, 8.05, 11.273], [1.938, 7.698, 12.715], [0.452, 0.403, 5.605], [1.338, 2.624, 11.246], [10.4, 6.648, 6.161], [6.131, 1.59, 6.285], [0.597, 4.482, 9.6], [9.164, 6.597, 13.113], [1.228, 3.154, 5.21], [0.977, 4.163, 11.132], [7.602, 1.926, 6.845], [0.953, 1.858, 6.171], [0.527, 6.756, 10.478], [5.069, 4.354, 5.654], [8.782, 5.784, 9.57], [6.532, 3.35, 14.94], [6.835, 2.446, 11.214], [2.431, 1.623, 6.78], [10.278, 2.245, 7.225], [0.364, 1.369, 11.422], [8.024, 1.5, 10.643], [3.51, 1.493, 7.973], [5.62, 2.829, 5.334], [5.017, 1.381, 7.439], [8.884, 10.087, 14.781], [6.489, 4.002, 11.019], [8.871, 6.285, 5.675], [3.793, 5.243, 11.105], [0.712, 0.467, 10.172], [7.275, 6.494, 6.016], [7.519, 4.925, 11.86], [8.871, 5.052, 12.73], [2.263, 4.556, 7.271], [8.531, 4.134, 7.6], [7.493, 10.498, 10.986], [10.399, 9.663, 6.538], [6.222, 5.468, 5.261], [3.064, 0.186, 8.782], [1.949, 1.546, 17.172], [7.186, 9.444, 6.597], [5.983, 7.884, 16.708], [3.784, 10.832, 22.711], [7.541, 10.059, 15.701], [9.213, 8.458, 18.598], [9.02, 3.185, 20.709], [7.28, 8.392, 22.665], [7.286, 10.834, 22.714], [5.531, 4.433, 22.293], [5.376, 3.713, 18.667], [7.283, 1.774, 21.188], [8.394, 0.291, 13.426], [8.698, 10.278, 18.08], [3.782, 3.139, 22.66], [0.089, 0.756, 17.361], [3.786, 7.019, 21.187], [9.033, 0.655, 20.9], [2.052, 6.932, 17.004], [3.78, 5.582, 22.719], [3.544, 9.44, 17.975], [2.026, 3.179, 20.708], [0.286, 5.579, 22.723], [9.028, 8.433, 20.708], [5.535, 0.656, 20.896], [4.181, 3.718, 15.46], [10.223, 10.63, 15.455], [2.508, 10.27, 13.968], [1.989, 3.092, 18.498], [8.972, 2.1, 17.037], [0.344, 4.427, 18.767], [5.536, 9.684, 22.286], [5.529, 3.182, 20.705], [3.438, 5.47, 16.528], [7.281, 5.584, 22.723], [8.947, 3.432, 18.583], [7.256, 2.112, 19.041], [0.276, 3.137, 22.664], [9.03, 4.434, 22.298], [5.374, 8.518, 18.561], [5.535, 5.903, 20.903], [3.825, 2.075, 19.035], [7.283, 7.022, 21.193], [3.869, 7.208, 19.116], [4.806, 10.678, 15.668], [2.037, 9.681, 22.286], [0.287, 7.016, 21.191], [7.227, 0.96, 17.346], [2.795, 2.062, 13.583], [2.042, 8.428, 20.701], [7.276, 3.141, 22.666], [3.79, 8.39, 22.659], [9.034, 5.907, 20.911], [2.151, 8.231, 18.561], [3.783, 1.77, 21.186], [0.254, 5.767, 17.324], [0.298, 7.094, 19.045], [0.581, 9.49, 18.178], [0.175, 1.946, 19.064], [0.292, 8.387, 22.658], [7.239, 4.651, 18.751], [2.035, 5.901, 20.901], [9.034, 9.686, 22.291], [1.679, 4.405, 16.466], [3.445, 4.488, 18.396], [0.284, 10.828, 22.716], [5.678, 9.08, 15.072], [7.327, 6.088, 17.18], [5.369, 5.322, 17.26], [2.031, 0.653, 20.897], [0.282, 1.769, 21.19], [2.032, 4.433, 22.293], [5.856, 10.393, 18.232], [5.536, 8.432, 20.701], [7.61, 8.404, 12.802], [9.006, 4.794, 17.028], [0.794, 9.294, 13.628], [2.004, 0.945, 13.518], [5.429, 3.266, 15.756], [8.56, 4.158, 14.052], [7.29, 7.497, 18.951], [7.413, 4.418, 14.752], [-0.125, 8.871, 11.956], [3.926, 0.759, 17.425], [4.26, 0.721, 13.839], [3.02, 5.856, 14.409], [8.797, 7.876, 13.28], [2.696, 3.906, 14.099], [5.629, 2.533, 16.953], [9.168, 7.277, 17.017], [7.137, 5.659, 15.225], [9.431, 8.583, 14.336]]}, "run_times": ["melt and quench of 2 cells with the learned potential PET-MAD, 64 runs (162 atoms): 2,674 to 4,575 s each on 4 vCPUs (AMD EPYC, Intel Xeon).", "r²SCAN relaxation, 128 runs (162 atoms): 99 to 1,332 s each on 16 vCPUs (AMD EPYC, Intel Xeon).", "HSE06 single point, 4 runs (162 atoms): 365 to 832 s each on 16 vCPUs (AMD EPYC, Intel Xeon)."]}